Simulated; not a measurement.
{"formula": "C12H12Cl4N2O2U", "space_group": "P-1", "property": "Bader charges", "method": {"name": "r²SCAN+rVV10, with Bader's analysis of the density", "program": "our DFT code", "known_error": "In our tests on over 100 crystals, our DFT code's and VASP's mean charges of an element differed by 0.01 e in the median, and by about 0.3 e at most, in perchlorates, where our DFT code's match a calculation with all the electrons."}, "notes": ["Sites are numbered by element in the order of the structure's list, and are given only where an element's atoms differ by 0.05 e or more.", "A Bader charge is not an oxidation state: in a salt it's usually smaller, and in an alloy it also counts how the atoms share the space.", "Our own script averages the atoms' charges, and gives any maximum of the density on a bond between two like atoms of a non-metal or metalloid to those atoms.", "The values leave out spin–orbit coupling.", "The remaining notes are on the crystal's structure and ground state.", "In a crystal of molecules, the gap in r²SCAN+rVV10 was typically 35 to 45% narrower than by G₀W₀ in our tests.", "With spin–orbit coupling a gap in r²SCAN+rVV10 is usually too narrow, so it needn't be nearer the real one than the gap without."], "values": {"mean_charges_e": {"N": -1.35, "H": 0.19, "U": 2.88, "C": 0.17, "O": -0.93, "Cl": -0.68}, "charges_of_unlike_sites_e": {"H1": 0.11, "H2": 0.09, "H3": 0.16, "H4": 0.5, "H5": 0.16, "H6": 0.13, "C1": -0.02, "C2": 0.03, "C3": 0.01, "C4": 0.49, "C5": 0.49, "C6": 0.03}, "mean_basin_volumes_Å3": {"N": 13.3, "H": 5.2, "U": 16.1, "C": 10.4, "O": 16.5, "Cl": 34.4}}, "structure": {"cell": {"a": 6.861, "b": 8.162, "c": 8.258, "alpha": 81.15, "beta": 74.78, "gamma": 65.74}, "sites": [["N", "2i", 0.4387, 0.3136, 0.7616], ["H", "2i", 0.1069, 0.7722, 0.5378], ["H", "2i", 0.1494, 0.3218, 0.4154], ["H", "2i", 0.2674, 0.5296, 0.914], ["H", "2i", 0.3322, 0.2534, 0.8202], ["H", "2i", 0.3869, 0.8978, 0.3947], ["H", "2i", 0.4672, 0.324, 0.2147], ["U", "1a", 0, 0, 0], ["C", "2i", 0.0998, 0.4579, 0.4512], ["C", "2i", 0.2393, 0.7013, 0.4371], ["C", "2i", 0.2595, 0.5386, 0.3837], ["C", "2i", 0.3922, 0.773, 0.3612], ["C", "2i", 0.4093, 0.471, 0.8146], ["C", "2i", 0.4425, 0.4512, 0.2578], ["O", "2i", 0.2217, 0.7979, 0.0366], ["Cl", "2i", 0.1632, 0.1962, 0.1147], ["Cl", "2i", 0.2351, 0.0384, 0.6939]], "relaxed_in": "r²SCAN+rVV10", "starting_structure": "a measured one from the Crystallography Open Database"}, "ground_state": {"method": "r²SCAN+rVV10", "program": "our DFT code", "energy_above_hull_meV_per_atom": 175, "magnetic_order": "none"}, "run_times": {"this_property": ["Our DFT code, r²SCAN+rVV10 single point with Bader charges (33 atoms, 120 k-points): 64 s on 16 vCPUs (Intel Xeon)."]}}